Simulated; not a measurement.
{"formula": "Mg3(BO3)(OH)3", "space_group": "P6_3/m", "property": "Seebeck coefficient against doping and temperature", "of": {"carriers": "electrons"}, "method": {"name": "Boltzmann equation at a constant relaxation time, on r²SCAN's bands with spin–orbit coupling", "program": "The DFT code and BoltzTraP2 26.3.1", "known_error": "In our only tests with gaps over 1 eV in r²SCAN, on three oxides and TiCoSb, whose gaps reach 2.2 eV, it fell short of all 14 measured coefficients, typically by a third."}, "notes": ["BoltzTraP2 interpolated the bands from 67 k-points that symmetry leaves distinct, and misses further points near the edges by about 1 meV.", "Each mass is that of one parabolic band with as many electrons and the same conductivity or Seebeck coefficient.", "The values without an axis are for grains of all orientations side by side.", "While one sign of carrier conducts, the coefficient depends on how the relaxation time changes with energy, and not on its length. The second set of values has scattering in proportion to the density of states, which in doped crystals missed measurements by more, nearly always falling short, and sometimes had the wrong sign.", "The highest power factor is sought among the dopings of 10¹⁷ to 10²¹ per cm³ that give the coefficient the carriers' own sign, and leave the Fermi level within 0.5 eV of the gap.", "Doping only moves the Fermi level in the static crystal's bands, which is crude at 10²¹ per cm³. Phonon drag and polarons are left out, and whether the crystal can be so doped or so heated isn't calculated.", "The remaining notes are on the crystal's structure and ground state.", "The gap in r²SCAN is typically 20 to 30% too narrow, by our tests."], "values": {"net_doping_per_cm3": [1e+18, 1e+19, 1e+20, 1e+21], "seebeck_coefficient_microvolt_per_K": {"300 K": [-461, -267, -103, -21], "600 K": [-555, -358, -173, -44], "900 K": [-609, -412, -221, -66]}, "seebeck_coefficient_with_scattering_by_density_of_states_microvolt_per_K": {"300 K": [-405, -214, -60, 16], "600 K": [-493, -296, -114, -9], "900 K": [-546, -349, -159, -37]}, "seebeck_coefficient_by_axis_microvolt_per_K": {"a": {"300 K": [-458, -264, -99, 19], "600 K": [-544, -346, -159, 14], "900 K": [-585, -387, -192, 3]}, "c": {"300 K": [-466, -272, -109, -47], "600 K": [-570, -374, -192, -77], "900 K": [-638, -440, -252, -100]}}, "conductivity_over_relaxation_time_1e18_per_ohm_m_s": {"300 K": [0.034, 0.33, 3.1, 16], "600 K": [0.029, 0.29, 2.7, 15], "900 K": [0.024, 0.24, 2.2, 14]}, "conductivity_over_relaxation_time_by_axis_1e18_per_ohm_m_s": {"a": {"300 K": [0.031, 0.31, 2.7, 9.3], "600 K": [0.026, 0.25, 2.3, 8.0], "900 K": [0.02, 0.19, 1.8, 6.8]}, "c": {"300 K": [0.039, 0.39, 3.7, 29], "600 K": [0.036, 0.36, 3.5, 28], "900 K": [0.033, 0.33, 3.2, 27]}}, "fermi_level_above_the_conduction_band_bottom_eV": {"300 K": [-0.07, -0.01, 0.09, 0.32], "600 K": [-0.21, -0.09, 0.06, 0.31], "900 K": [-0.37, -0.19, 0.01, 0.29]}, "conductivity_mass_in_electron_masses": {"300 K": [0.83, 0.84, 0.92, 1.8], "600 K": [0.97, 0.97, 1.1, 1.9], "900 K": [1.2, 1.2, 1.3, 2.1]}, "seebeck_mass_in_electron_masses": {"300 K": [0.78, 0.78, 0.8, 0.69], "600 K": [0.8, 0.81, 0.82, 0.74], "900 K": [0.82, 0.82, 0.82, 0.75]}, "highest_power_factor_over_relaxation_time_1e10_W_per_m_K2_s": {"300 K": 3.4, "600 K": 8.1, "900 K": 12}, "doping_at_that_power_factor_per_cm3": {"300 K": 6e+19, "600 K": 1e+20, "900 K": 2e+20}, "seebeck_coefficient_at_that_power_factor_microvolt_per_K": {"300 K": -138, "600 K": -154, "900 K": -168}, "gap_of_these_bands_eV": 4.1}, "structure": {"cell": {"a": 9.013, "c": 3.15}, "sites": [["Mg", "6h", 0.3767, 0.0336, 0.25], ["H", "6h", 0.1712, 0.1667, 0.25], ["B", "2c", "1/3", "2/3", 0.25], ["O", "6h", 0.1572, 0.6013, 0.25], ["O", "6h", 0.292, 0.2064, 0.25]], "relaxed_in": "r²SCAN", "starting_structure": "a calculated one from the Materials Project"}, "ground_state": {"method": "r²SCAN", "program": "dft", "energy_above_hull_meV_per_atom": 11, "magnetic_order": "none"}, "notes_on_the_results": {"notes": ["The bands have a gap of 4.10 eV, against a gap of 4.10 eV without spin–orbit coupling.", "Within 0.3 eV of their bottom, the conduction bands have minima at Γ (one valley)."]}, "run_times": {"this_property": ["r²SCAN+SOC single point with band energies, 2 runs (26 atoms, 63 k-points): 16 s (bands at 28 k-points) and 41 s (bands at 71 k-points) on 16 vCPUs (Intel Xeon).", "BoltzTraP2, band interpolation and Boltzmann transport (26 atoms, 15 bands, 67 irreducible k-points): 6 s on 4 vCPUs (AMD EPYC).", "BoltzTraP2, band interpolation and search for valleys (26 atoms, 15 bands, 67 irreducible k-points): 2 s on 4 vCPUs (AMD EPYC).", "Together these used 16 vCPU-minutes."]}}